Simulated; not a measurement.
{"formula": "La3Ni3Ga", "space_group": "Cmcm", "property": "Bader charges", "method": {"name": "r²SCAN, with Bader's analysis of the density", "program": "our DFT code", "known_error": "In our tests on over 100 crystals, our DFT code's and VASP's mean charges of an element differed by 0.01 e in the median, and by about 0.3 e at most, in perchlorates, where our DFT code's match a calculation with all the electrons."}, "notes": ["Sites are numbered by element in the order of the structure's list, and are given only where an element's atoms differ by 0.05 e or more.", "A Bader charge is not an oxidation state: in a salt it's usually smaller, and in an alloy it also counts how the atoms share the space.", "Our own script averages the atoms' charges, and gives any maximum of the density on a bond between two like atoms of a non-metal or metalloid to those atoms.", "Electrons between the atoms, as in an electride, count as an atom's unless the density has a maximum there."], "values": {"mean_charges_e": {"La": 1.13, "Ni": -0.94, "Ga": -0.57}, "charges_of_unlike_sites_e": {"Ni1": -1.16, "Ni2": -0.82}, "mean_basin_volumes_Å3": {"La": 23.7, "Ni": 18.8, "Ga": 20.6}}, "structure": {"cell": {"a": 4.172, "b": 10.425, "c": 13.641}, "sites": [["La", "4c", 0, -0.0003, 0.25], ["La", "8f", 0, 0.2795, 0.104], ["Ni", "4c", 0, 0.6906, 0.25], ["Ni", "8f", 0, 0.4325, 0.5841], ["Ga", "4a", 0, 0, 0]], "relaxed_in": "r²SCAN", "starting_structure": "a calculated one from the Alexandria database"}, "ground_state": {"method": "r²SCAN", "program": "our DFT code", "energy_above_hull_meV_per_atom": 18, "magnetic_order": "none"}, "run_times": {"this_property": ["Our DFT code, r²SCAN single point with Bader charges (14 atoms, 324 k-points): 31 s on 16 vCPUs (AMD EPYC)."]}}